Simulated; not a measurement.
{"formula": "SrAl4O7", "space_group": "C2/c", "property": "core-level binding energy in X-ray photoemission", "of": {"line": "Al 2p3/2"}, "method": {"name": "HSE06 without the valence electrons' spin–orbit coupling, with a core electron taken out of one atom in a supercell of 48 atoms, and the valence electrons relaxed (ΔSCF)", "program": "dft", "known_error": "In our tests without moments, this calculation in HSE06 missed 25 measured lines of B to Ti by 0.45 eV on average, mostly on the low side."}, "notes": ["The hole leaves the supercell charged. The DFT code adds 0.90 eV for its periodic images, with the electrons' permittivity of 2.6 to 2.7 that it gives in r²SCAN.", "Counted from the valence band's top, an energy tells as much of that top as of the atom's charge, and a spectrum that is counted from the Fermi level would lie higher.", "The sites of Al are numbered as the structure lists them, and a value without a site is the mean over its atoms.", "The energies are the calculation's own, with no measured line to set their scale. In the supercell, the DFT code's search for a lower state of the electrons was off. Satellites, vibrations and surfaces are left out.", "The remaining notes are on the crystal's structure and ground state.", "The gap in r²SCAN is typically 20 to 30% too narrow, by our tests."], "structure": {"cell": {"a": 13.058, "b": 9.03, "c": 5.549, "beta": 106.17}, "sites": [["Sr", "4e", 0, 0.1894, 0.25], ["Al", "8f", 0.1214, 0.4402, 0.7654], ["Al", "8f", 0.1686, 0.0867, 0.7941], ["O", "4e", 0, 0.4749, 0.25], ["O", "8f", 0.119, 0.0377, 0.045], ["O", "8f", 0.1249, 0.259, 0.6704], ["O", "8f", 0.1903, 0.445, 0.097]], "relaxed_in": "r²SCAN", "starting_structure": "a measured one from the Crystallography Open Database"}, "values": {"binding_energy_from_the_valence_band_top_eV": 71.14, "binding_energy_from_the_valence_band_top_by_site_eV": {"Al1": 71.28, "Al2": 71.0}, "counted_from": "the valence band's top"}, "ground_state": {"method": "r²SCAN", "program": "dft", "energy_above_hull_meV_per_atom": 12, "magnetic_order": "none"}, "notes_on_the_results": {"notes": ["The same calculation in plain r²SCAN gives a mean of 73.49 eV. Part of that difference is the core's own, and alike in all of the element's crystals."]}, "run_times": {"this_property": ["HSE06 single point (24 atoms, 18 k-points): 38 s on 16 vCPUs (AMD EPYC).", "r²SCAN DFPT permittivity and Born charges with their ground state (24 atoms, 32 k-points, 64-point k-mesh for the field's response in a reduced basis): 56 s on 16 vCPUs (AMD EPYC).", "pydefect, image-charge correction: 2 s on 4 vCPUs (Intel Xeon).", "HSE06 ΔSCF core-level binding energy from a ground state and a spin-polarised core-hole run, 2 runs (48 atoms, 9 k-points): 11 to 12 min each on 16 vCPUs.", "r²SCAN single point (24 atoms, 18 k-points): 8 s on 4 vCPUs (AMD EPYC).", "r²SCAN ΔSCF core-level binding energy from a ground state and a spin-polarised core-hole run, 2 runs (48 atoms, 9 k-points): 43 s each on 16 vCPUs (Intel Xeon).", "Together these used 6.9 vCPU-hours."]}}